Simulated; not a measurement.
{"formula": "YMgCu4", "space_group": "F-43m", "property": "surface energy and work function", "of": {"face": "(1 1 1)", "terminations": ["3 Cu, with Mg at 1.55 Å beneath it as cut", "Y, with Cu at 0.53 Å beneath it as cut"]}, "method": {"name": "r²SCAN on a slab", "program": "dft", "known_error": "In our r²SCAN tests, work functions were 0.2 eV too low on average and up to 0.7 (37 faces of 16 crystals), and five elements' mean surface energies within 21% of measurement; compounds' are untested."}, "notes": ["The surface stress is rough: in our test on one face of a metal, it went from 0.8 to 1.9 N/m with the mesh and the thickness.", "The cut breaks 27.0 Y–Cu (2.98 Å), 13.5 Cu–Cu (2.56 Å), 13.5 Mg–Cu (2.97 Å) and 4.5 Y–Mg (3.10 Å) bonds per nm², for the two new faces together.", "The slab's two sides differ, so its energy and stress are their means, and any pair of numbers is in the order of the terminations.", "The slab is bare and stoichiometric. A learned potential (PET-OMat) chose its cut and starting positions, from which r²SCAN relaxed it, with its middle held. A reconstruction may have been missed, and no other thickness was tried."], "structure": {"cell": {"a": 7.169}, "sites": [["Y", "4a", 0, 0, 0], ["Mg", "4c", 0.25, 0.25, 0.25], ["Cu", "16e", 0.6236, 0.6236, 0.6236]], "relaxed_in": "r²SCAN", "starting_structure": "a calculated one from the Materials Project", "slab": {"atoms": 24, "thickness_A": 16.6, "surface_cell": {"a": 5.07, "b": 5.07, "gamma": 120.0}}}, "values": {"mean_surface_energy_J_per_m2": 1.46, "work_function_eV": [4.17, 3.14], "mean_tensile_surface_stress_averaged_over_directions_N_per_m": 1.0, "outer_atoms_move_out_from_slab_middle_A": [{"Cu": -0.16}, {"Y": -0.01}]}, "ground_state": {"method": "r²SCAN", "program": "dft", "energy_above_hull_meV_per_atom": 0, "magnetic_order": "none"}, "notes_on_the_results": {"notes": ["Another cut of this face gives 1.48 J/m², as the mean of its two sides."]}, "run_times": {"this_property": ["The learned potential PET-OMat, first guess at the structure, which DFT may not use (6 atoms): 10 s on 4 vCPUs (AMD EPYC).", "The learned potential PET-OMat, screening and relaxations of candidate slabs, 4 runs (at most 112 atoms): from 34 s (1 face) to 2.6 min (7 faces) on 16 vCPUs, summing to 4.5 min.", "r²SCAN relaxation in a fixed cell, 6 runs (cell with vacuum): from 21 s (24 atoms, 64 k-points, 4 steps) to 2.8 min (48 atoms, 40 k-points, 4 steps) on 16 vCPUs (AMD EPYC), summing to 7.4 min.", "r²SCAN single point, 8 runs: from 28 s (24 atoms, 121 k-points, cell with vacuum) to 2.9 min (48 atoms, 77 k-points, cell with vacuum) on 16 vCPUs (AMD EPYC), summing to 9.2 min.", "r²SCAN single point, 3 runs (6 atoms): from 76 s (1,936 k-points) to 2.4 min (2,288 k-points) on 4 vCPUs (AMD EPYC), summing to 5.0 min.", "Together these used 6.0 vCPU-hours.", "These runs were for 6 cuts of its faces together."]}}